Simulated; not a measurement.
{"formula": "CdIr2S4", "space_group": "Fd-3m", "property": "Bader charges", "method": {"name": "r²SCAN, with Bader's analysis of the density", "program": "our DFT code", "known_error": "In our tests on over 100 crystals, our DFT code's and VASP's mean charges of an element differed by 0.01 e in the median, and by about 0.3 e at most, in perchlorates, where our DFT code's match a calculation with all the electrons."}, "notes": ["A Bader charge is not an oxidation state: in a salt it's usually smaller, and in an alloy it also counts how the atoms share the space.", "Our own script averages the atoms' charges, and gives any maximum of the density on a bond between two like atoms of a non-metal or metalloid to those atoms.", "The values leave out spin–orbit coupling.", "The remaining notes are on the crystal's structure and ground state.", "The gap in r²SCAN is typically 20 to 30% too narrow, by our tests."], "structure": {"origin_choice": 2, "cell": {"a": 10.231}, "sites": [["Cd", "8a", 0.125, 0.125, 0.125], ["Ir", "16d", 0.5, 0.5, 0.5], ["S", "32e", 0.2685, 0.2685, 0.2685]], "relaxed_in": "r²SCAN", "starting_structure": "a calculated one from the Open Quantum Materials Database"}, "values": {"mean_charges_e": {"Cd": 0.88, "Ir": 0.61, "S": -0.53}, "mean_basin_volumes_Å3": {"Cd": 21.2, "Ir": 16.1, "S": 20.1}}, "ground_state": {"method": "r²SCAN", "program": "our DFT code", "energy_above_hull_meV_per_atom": 0, "magnetic_order": "none"}, "run_times": {"this_property": ["Our DFT code, r²SCAN single point with Bader charges (14 atoms, 5×5×5 k-mesh): 36 s on 4 vCPUs (Intel Xeon)."]}}